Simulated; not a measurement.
{"formula": "Ge2TeSe", "space_group": "Pmc2_1", "property": "Pockels effect", "method": {"name": "r²SCAN perturbation theory for χ⁽²⁾, the Raman tensors and the Born charges, and r²SCAN+rVV10 finite displacements for the vibrations at Γ, in a clamped cell at 0 K and at low optical frequency", "program": "The DFT code, with our own scripts for combining those by Veithen, Gonze and Ghosez's formula", "known_error": "The error of these figures isn't known, since our tests against measurement counted no such run."}, "notes": ["The values leave out spin–orbit coupling."], "caution": "Some of these results are doubtful; see the notes after them.", "values": {"largest_r_pm_per_V": null, "largest_n3r_pm_per_V": null, "largest_n3r_over_the_permittivity_along_the_field_pm_per_V": null}, "structure": {"cell": {"a": 4.072, "b": 4.213, "c": 11.829}, "sites": [["Ge", "2a", 0, 0.0604, 0], ["Ge", "2b", 0.5, 0.4622, 0.2355], ["Te", "2a", 0, 0.0589, 0.7636], ["Se", "2b", 0.5, 0.4644, 0.0196]], "relaxed_in": "r²SCAN+rVV10", "starting_structure": "a calculated one from the Alexandria database"}, "ground_state": {"method": "r²SCAN+rVV10", "program": "dft", "energy_above_hull_meV_per_atom": 66, "magnetic_order": "none"}, "notes_on_the_results": {"notes": ["This run failed a check, so its figures are only in these notes, as calculated, and aren't given as values. In r²SCAN+rVV10 the least direct gap is only 0.37 eV, under our limit of 0.7 eV, below which a response of third order depends strongly on the gap, and may not be converged.", "The electrons' response keeps r²SCAN's own gap, which is about 0.4 eV on its k-mesh, though a mesh can miss the band edges. The cell is clamped, as above its acoustic resonances, so the part that a piezoelectric strain adds is left out.", "r in pm/V, with its electrons' and its ions' parts in brackets, and x, y and z along a, b and c: r₃₃ = −35.2 (−9.89, −25.3), r₄₂ = −12.5 (+3.61, −16.1), r₅₁ = −9.45 (+3.96, −13.4), r₂₃ = +7.19 (+2.37, +4.82), r₁₃ = +2.33 (+2.47, −0.13), and symmetry gives the rest.", "The largest coefficient for any polarisation of the light and direction of the field is 35.2 pm/V, for light polarised along c and a field along c. The clamped permittivity along that field is 57.4.", "Of that coefficient, taken as positive, the electrons give +9.89 pm/V and the ions +25.3. The ions' largest parts come from the vibrations at 123 cm⁻¹ (+15.8 pm/V, with its kinetic energy 77% on Ge and 19% on Te), 73 cm⁻¹ (+4.33 pm/V, with 68% on Ge, 17% on Se and 16% on Te) and 22 cm⁻¹ (+3.38 pm/V, with 60% on Ge, 29% on Se and 11% on Te).", "The electrons' refractive index n at low frequency is 6.608 for light polarised along a, 6.433 along b and 5.211 along c. A field E changes the refractive index n by −n³rE/2.", "The product n³r reaches 4981 pm/V, for about the same light and field as r.", "The ratio of n³r to the clamped permittivity along the field reaches 86.8 pm/V, for about the same light and field as r.", "The remaining notes are on the crystal's structure and ground state.", "In r²SCAN+rVV10, a gap as narrow as this crystal's is often half the real one, or less."]}, "run_times": {"this_property": ["r²SCAN DFPT Raman tensors and χ⁽²⁾ with their ground state (8 atoms, 72 k-points, 2,940-point k-mesh for the density and further k-points of its own for the field's response): 98 min on 16 vCPUs (AMD EPYC).", "r²SCAN+rVV10 finite-difference Γ-point phonons with their ground state, 2 runs (8 atoms): 95 s (196 k-points) and 6.0 min (792 k-points) on 16 vCPUs (AMD EPYC).", "r²SCAN DFPT permittivity and Born charges with their ground state (8 atoms, 196 k-points, 2,166-point k-mesh for the density and further k-points of its own for the field's response): 2.2 min on 16 vCPUs (AMD EPYC).", "Together these used 29 vCPU-hours."]}}